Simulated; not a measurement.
{"formula": "BaSrMo2O8", "space_group": "I-4m2", "property": "spin–orbit splittings at the band edges", "method": {"name": "r²SCAN with spin–orbit coupling", "program": "dft", "known_error": "In our tests on 11 semiconductors with no atom heavier than tellurium, r²SCAN's split-off energies were typically 5% under the measured ones (in Carrier and Wei, arXiv:cond-mat/0403409), while its gaps are usually too narrow, and its spin splittings have had only one test against measurement (Sakano et al., arXiv:1205.3005)."}, "notes": ["The bands, and so the gap, were made self-consistent with spin–orbit coupling, with no atom moved.", "Coordinates of k are in the reciprocal axes of the conventional cell.", "The remaining notes are on the crystal's structure and ground state.", "In a wide-gap oxide of Ti, V, Nb, Ta, Mo or W, the gap in r²SCAN is typically 0 to 15% below the measured edge of absorption, by our tests."], "structure": {"cell": {"a": 7.859, "c": 6.988}, "sites": [["Ba", "2a", 0, 0, 0], ["Sr", "2c", 0, 0.5, 0.25], ["Mo", "2b", 0, 0, 0.5], ["Mo", "2d", 0, 0.5, 0.75], ["O", "8i", 0.18, 0, 0.6526], ["O", "8i", 0.3255, 0, 0.0907]], "relaxed_in": "r²SCAN", "starting_structure": "a calculated one from the Alexandria database"}, "values": {"r²SCAN_gap_without_the_coupling_eV": 4.35, "r²SCAN_gap_with_the_coupling_eV": 4.34, "valence_top_at": "near k = (0.01, 0, 0.41)", "conduction_bottom_at": "Γ", "valence_spin_splitting_meV": 0, "conduction_spin_splitting_meV": 0, "conduction_spin_splitting_coefficient_α_eV_Å": "under 0.05"}, "measured": ["Measured on BaSr(MoO4)2 (alloy, I41/a): band gap 4.71 eV (nanostructure, UV-visible absorption)."], "ground_state": {"method": "r²SCAN", "program": "dft", "energy_above_hull_meV_per_atom": 50, "magnetic_order": "none"}, "notes_on_the_results": {"notes": ["Without the coupling, neither edge is a threefold level that lies clear of the other bands, so no split-off energy is given.", "Spins at the valence edge: the band's two branches lie within 1 meV of each other. The edge is a valley away from the k-points at which time reversal makes them meet, so it has no linear coefficient.", "Spins at the conduction edge: the band's two branches lie within 1 meV of each other. Near Γ they have no splitting that is linear in k, or one with a coefficient under 0.05 eV Å."]}, "run_times": {"this_property": ["r²SCAN+SOC single point with band energies (12 atoms, 45 k-points, with a search for the band edges over many further k-points): 30 s on 16 vCPUs (AMD EPYC)."]}}